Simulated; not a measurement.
{"formula": "CuZn4(TeO3)4Cl2", "space_group": "P-1", "property": "relaxed structure and formation energy", "method": {"name": "r²SCAN+U (U = 3 eV on Cu)", "program": "dft", "known_error": "On oxides, oxysalts and halides of mono- and divalent Cu in our tests, each left out of the fit of its elements' energies, it missed measured formation enthalpies by 0.02 eV per atom on average. Its competing phases and elements may have used any of our builds. Put on one zero, their energies agreed within 0.13 meV per atom in nine of ten, but about one magnetic run in fifty ended in another state."}, "notes": ["The values with spin–orbit coupling rest on a further run, with no atom moved and the spins started along c. All the others leave it out.", "The hull is built from a list of measured and predicted phases of these elements, in the same method. Most of those were relaxed by a learned potential and then loosely by DFT, which in a few left the potential's cell as it was.", "The energies of the metals with a U, and of O₂, F₂ and Cl₂, each have a shift that is fitted to measured formation enthalpies.", "A label such as Zn1 counts that element's sites, in the structure's order.", "Our list of phases has no other structure of this formula, so none was compared.", "In our tests on ten oxides and oxychlorides of divalent Cu, the gap in r²SCAN with a U missed measured ones by 0.4 eV on average, and was from 1.0 too narrow to 0.4 too wide.", "r²SCAN+U can choose the wrong magnetic order, or give one to a crystal that really has none."], "caution": "Some of these results are doubtful; see the notes after them.", "values": {"formation_energy_eV_per_atom": -1.353, "energy_above_hull_meV_per_atom": 0, "band_gap_eV": 2.15, "gap_is_direct": false, "least_direct_gap_eV": 2.25, "density_g_per_cm3": 4.87, "volume_Å3_per_atom": 16.27, "magnetic_order": "ferromagnetic", "kind_of_order_is_decided_in_this_method": false, "net_moment_μB_per_formula_unit": 1.0, "formation_energy_with_spin_orbit_eV_per_atom": -1.343, "band_gap_with_spin_orbit_eV": 2.15, "dimensions_of_bonding": 3, "is_polar": false, "nearest_neighbours_Å": {"Te–O": 1.89, "Cu–O": 1.9, "Zn–O": 1.92, "Zn–Cl": 2.42}, "neighbours": {"Cu": "4 O (2 at 1.90 and 2 at 1.99 Å) and 2 Cl at 3.14 Å [CuO₄ square]", "Zn1": "5 O (4 at 1.92 to 2.02 and 1 at 2.69 Å) [ZnO₄ tetrahedron, angles 105 to 116°; 1 more O at 2.86 Å]", "Zn2": "5 O (3 at 1.97 to 2.01 and 2 at 2.35 to 2.58 Å) and 1 Cl at 2.42 Å", "Te1": "4 O (3 at 1.90 to 1.92 and 1 at 2.36 Å) [TeO₃ trigonal pyramid]", "Te2": "3 O (1 at 1.89 and 2 at 1.90 Å) [TeO₃ trigonal pyramid]", "Cl": "1 Zn at 2.42 Å and 1 Cu at 3.14 Å (Zn–Cl–Cu 154°)", "O1": "1 Te at 1.90 Å and 3 Zn (1 at 1.92, 1 at 2.35 and 1 at 2.69 Å)", "O2": "1 Te at 1.90 Å, 1 Cu at 1.99 Å and 1 Zn at 2.02 Å", "O3": "2 Te at 1.91 and 2.36 Å and 2 Zn at 1.99 and 2.58 Å", "O4 and O6": "1 Te at 1.89 to 1.92 Å and 2 Zn at 1.97 to 2.01 Å", "O5": "1 Te at 1.90 Å and 1 Cu at 1.90 Å (Te–O–Cu 116°)"}, "shortest_distances_of_other_pairs_Å": {"Cu–Te": 3.16, "Cu–Zn": 3.36, "Zn–Zn": 3.39}, "lowest_mixture_of_other_formulas": [{"formula": "Zn2Te3O8", "space_group": "C2/c", "share_of_atoms": 0.573, "formation_energy_eV_per_atom": -1.37, "structure_is_from": "the Materials Project"}, {"formula": "Zn3TeO6", "space_group": "C2/c", "share_of_atoms": 0.161, "formation_energy_eV_per_atom": -1.561, "structure_is_by_analogy": true}, {"formula": "Zn2(TeO3)Cl2", "space_group": "Pccn", "share_of_atoms": 0.151, "formation_energy_eV_per_atom": -1.423, "structure_is_from": "the Materials Project"}, {"formula": "Cu13Cl15", "space_group": "Cm", "share_of_atoms": 0.082, "formation_energy_eV_per_atom": -0.716, "structure_is_by_analogy": true}, {"formula": "Cu4Te5O12Cl4", "space_group": "P4/n", "share_of_atoms": 0.035, "formation_energy_eV_per_atom": -1.034, "structure_is_from": "the Materials Project"}], "energy_above_that_mixture_meV_per_atom": -9}, "structure": {"cell": {"a": 5.212, "b": 8.271, "c": 9.523, "alpha": 101.97, "beta": 102.98, "gamma": 103.48}, "sites": [["Cu", "1a", 0, 0, 0], ["Zn", "2i", 0.0526, 0.903, 0.3287], ["Zn", "2i", 0.4949, 0.6412, 0.3795], ["Te", "2i", 0.088, 0.714, 0.5956], ["Te", "2i", 0.4479, 0.806, 0.0695], ["Cl", "2i", 0.2249, 0.3962, 0.1679], ["O", "2i", 0.139, 0.1406, 0.4375], ["O", "2i", 0.207, 0.9095, 0.1528], ["O", "2i", 0.2346, 0.468, 0.527], ["O", "2i", 0.2332, 0.7616, 0.4354], ["O", "2i", 0.2696, 0.986, 0.8963], ["O", "2i", 0.3495, 0.2264, 0.7526]], "relaxed_in": "r²SCAN+U (U = 3 eV on Cu)", "before_relaxation": {"source": "a calculated one from the Open Quantum Materials Database", "space_group": "P-1", "cell": {"a": 5.224, "b": 8.253, "c": 9.358, "alpha": 102.88, "beta": 103.13, "gamma": 104.31}, "sites": [["Cu", "1a", 0, 0, 0], ["Zn", "2i", 0.049, 0.9006, 0.3292], ["Zn", "2i", 0.4934, 0.6414, 0.3788], ["Te", "2i", 0.0906, 0.714, 0.6019], ["Te", "2i", 0.4375, 0.8019, 0.0578], ["Cl", "2i", 0.2161, 0.3886, 0.158], ["O", "2i", 0.1473, 0.1466, 0.4394], ["O", "2i", 0.2133, 0.9137, 0.1544], ["O", "2i", 0.239, 0.4762, 0.5297], ["O", "2i", 0.239, 0.7667, 0.44], ["O", "2i", 0.2675, 0.981, 0.8939], ["O", "2i", 0.354, 0.2382, 0.7645]]}}, "notes_on_the_results": {"notes": ["DFT reaches this structure both by itself and after a learned potential has taken the relaxation's first steps. No distortion of lower symmetry was looked for, except any that an order of spins or orbitals brings, so the crystal may be unstable against one.", "Another state ties with parallel spins, which are shown by convention.", "The lowest orders that were compared lie within 1 meV per magnetic atom of each other, so in this method the crystal would order only below about 10 K, if at all, unless other pairs of spins couple more strongly.", "Through its 2 Cl and 4 O, Cu shares corners with 4 Zn and 4 Te. Through its 5 O, Zn1 shares edges with 2 Zn and 1 Te, and corners with 1 Cu, 2 Zn (Zn–O–Zn 128 to 140°) and 3 Te. Through its 1 Cl and 5 O, Zn2 shares edges with 2 Zn and 2 Te, and corners with 1 Cu, 2 Zn (Zn–O–Zn 128 to 140°) and 3 Te. Through its 4 O, Te1 shares edges with 3 Zn and 1 Te, and corners with 3 Zn. Through its 3 O, Te2 shares corners with 2 Cu and 3 Zn.", "The strongest bonds, judged by their lengths, form a three-dimensional network, which would be layers without the Te–O bonds of 2.36 Å or more.", "The formation energy is relative to Cu's fitted energy, hcp Zn, trigonal Te, Cl₂'s fitted energy and O₂'s fitted energy.", "The magnetic order is undecided, since the lowest states are too close to rank with confidence.", "The gap depends on the order: in r²SCAN+U and on the same k-points, another state, with opposed spins and no net moment, has a gap that is 0.15 eV wider.", "Occupations of the d shells' natural orbitals, out of 1 for each spin, with U = 3 eV on Cu: Cu, majority 1.00 × 3, 0.99, 0.98 and minority 1.00 × 3, 0.98, 0.34.", "The electrons with a U may settle in several states, and this is the lowest that a search found in this cell.", "The band gap runs from the top of the valence bands at the zone-boundary point k = (0, 0, 0.5) in the majority spin to the bottom of the conduction bands at the zone-boundary point k = (0.5, 0, −0.5) in the other. The least direct gap within one spin lies at the zone-boundary point k = (0.5, −0.5, 0). Here k is in the reciprocal axes of the conventional cell."]}, "run_times": {"relaxation_and_ground_state": ["The learned potential PET-MAD, first guess at the structure, which DFT may not use (23 atoms): 20 s on 4 vCPUs (AMD EPYC).", "r²SCAN+U single point, 19 runs (spin-polarised): from 6 s (23 atoms, 30 k-points) to 86 s (23 atoms, 128 k-points) on 16 vCPUs, summing to 7.7 min.", "r²SCAN+U single point, 3 runs (23 atoms, light settings): from 29 s to 39 s (both of those: 16 k-points, spin-polarised) on 4 vCPUs (Intel Xeon), summing to 98 s.", "r²SCAN+U search for the lowest filling of the orbitals, 3 runs (23 atoms, spin-polarised, light settings): from 39 s (8 k-points) to 49 s (12 k-points) on 4 vCPUs (Intel Xeon), summing to 2.2 min.", "r²SCAN+U relaxation, 2 runs (23 atoms, spin-polarised, 8 steps): 29 s (24 k-points) and 34 s (30 k-points) on 16 vCPUs (Intel Xeon).", "r²SCAN+U single point with band energies, 4 runs (23 atoms, spin-polarised): from 23 s (128 k-points, bands at 15 k-points) to 89 s (128 k-points, bands at 113 k-points) on 16 vCPUs, summing to 3.2 min.", "r²SCAN+U+SOC single point with band energies (23 atoms, 24 k-points, bands at 18 k-points): 82 s on 16 vCPUs (Intel Xeon).", "Together these used 3.8 vCPU-hours."]}}